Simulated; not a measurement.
{"series": "added X (14.5 per nm², or 1 for each (1×1) cell of the unreconstructed face), on bare Al(111)", "what_changes": "the halogen X", "about": "These values are gathered from the members' own records, and the series may have further members that aren't given here. A pair of members is compared in the methods that have both. The methods disagree on it if two put it in opposite orders, each by more than any stated margin, and it's otherwise too close to tell if one is within that margin. Signs are counted likewise. A percentage is null where the mean size is within the margin. Agreement between methods doesn't show that they're right.", "quantities": [{"quantity": "the mean energy of 1/2 X₂(g) → X(surface), in eV", "methods_and_checks": ["r²SCAN+rVV10, on the lowest structures that a search on learned potentials and DFT's relaxations found. A mean or a change counts from the starting surface. RPBE and rev-vdW-DF2 are single points on the r²SCAN+rVV10 structures and lattice, and of those only rev-vdW-DF2 has dispersion. The cell keeps the untreated lattice, so a modified layer can be strained. Energies have no zero-point, thermal or spin–orbit terms, and none is a barrier. Against measurements, r²SCAN+rVV10 overbound atoms on metals by a mean 12% of their bonds (28% for halogens), where RPBE erred by 5%, and its shifts of levels were off by 38%. Both missed our marks."], "members": [{"member": "F", "note": "Back bonds broken in the cell: 23. Added atoms that lie beneath a neighbour: 7. Atoms other than H, N, O, S and halogens that lie over 1.2 Å from the starting places that they best match: 3 Al (up to 4.2 Å; 3 lifted by over 1.5 Å, and at most 2.9).", "r²SCAN+rVV10": -4.74, "RPBE": -4.15, "rev-vdW-DF2": -4.5}, {"member": "Cl", "note": "Back bonds broken in the cell: 25. Added atoms that lie beneath a neighbour: 6. Atoms other than H, N, O, S and halogens that lie over 1.2 Å from the starting places that they best match: 3 Al (up to 5.0 Å; 3 lifted by over 1.5 Å, and at most 4.5).", "r²SCAN+rVV10": -2.32, "RPBE": -1.85, "rev-vdW-DF2": -2.18}, {"member": "Br", "note": "Back bonds broken in the cell: 24. Added atoms that lie beneath a neighbour: 4. Atoms other than H, N, O, S and halogens that lie over 1.2 Å from the starting places that they best match: 3 Al (up to 6.5 Å; 3 lifted by over 1.5 Å, and at most 5.7).", "r²SCAN+rVV10": -1.89, "RPBE": -1.41, "rev-vdW-DF2": -1.75}], "agreement": {"margin": 0.03, "all methods": {"on_each_member's_sign": {"agree": 3, "disagree": 0}, "on_each_pair's_order": {"agree": 3, "disagree": 0}}, "RPBE against r²SCAN+rVV10": {"on_each_member's_sign": {"agree": 3, "disagree": 0}, "on_each_pair's_order": {"agree": 3, "disagree": 0}, "mean_difference": 0.513, "mean_absolute_difference_as_percent_of_the_mean_size": 17.2, "mean_absolute_difference_in_changes_between_members_as_percent_of_their_mean_size": 4.2}, "rev-vdW-DF2 against r²SCAN+rVV10": {"on_each_member's_sign": {"agree": 3, "disagree": 0}, "on_each_pair's_order": {"agree": 3, "disagree": 0}, "mean_difference": 0.173, "mean_absolute_difference_as_percent_of_the_mean_size": 5.8, "mean_absolute_difference_in_changes_between_members_as_percent_of_their_mean_size": 3.5}}}, {"quantity": "the change of the work function, in eV", "methods_and_checks": ["r²SCAN+rVV10, on the lowest structures that a search on learned potentials and DFT's relaxations found. A mean or a change counts from the starting surface. RPBE and rev-vdW-DF2 are single points on the r²SCAN+rVV10 structures and lattice, and of those only rev-vdW-DF2 has dispersion. The cell keeps the untreated lattice, so a modified layer can be strained. Energies have no zero-point, thermal or spin–orbit terms, and none is a barrier. Against measurements, r²SCAN+rVV10 overbound atoms on metals by a mean 12% of their bonds (28% for halogens), where RPBE erred by 5%, and its shifts of levels were off by 38%. Both missed our marks. A rebuilt layer's shift of levels depends on the structure that its search ended in, which all the methods share. In 76 such layers a second search moved it by a mean 22% (0.24 eV) in r²SCAN+rVV10, and by up to 2 eV, with a change of sign. It moved 78 plain overlayers' shifts by a mean 4%, and seven of those by 0.05 to 0.5 eV."], "members": [{"member": "F", "r²SCAN+rVV10": 1.24, "RPBE": 1.24, "rev-vdW-DF2": 1.29}, {"member": "Cl", "r²SCAN+rVV10": 1.55, "RPBE": 1.57, "rev-vdW-DF2": 1.57}, {"member": "Br", "r²SCAN+rVV10": 1.19, "RPBE": 1.2, "rev-vdW-DF2": 1.19}], "agreement": {"margin": 0.03, "all methods": {"on_each_member's_sign": {"agree": 3, "disagree": 0}, "on_each_pair's_order": {"agree": 3, "disagree": 0}}, "RPBE against r²SCAN+rVV10": {"on_each_member's_sign": {"agree": 3, "disagree": 0}, "on_each_pair's_order": {"agree": 3, "disagree": 0}, "mean_difference": 0.01, "mean_absolute_difference_as_percent_of_the_mean_size": 0.8, "mean_absolute_difference_in_changes_between_members_as_percent_of_their_mean_size": 5.6}, "rev-vdW-DF2 against r²SCAN+rVV10": {"on_each_member's_sign": {"agree": 3, "disagree": 0}, "on_each_pair's_order": {"agree": 3, "disagree": 0}, "mean_difference": 0.0233, "mean_absolute_difference_as_percent_of_the_mean_size": 1.8, "mean_absolute_difference_in_changes_between_members_as_percent_of_their_mean_size": 13.9}}}, {"quantity": "the energy to take off AlX(g), in eV", "methods_and_checks": ["r²SCAN+rVV10. Each value is one local removal from the lowest structure that a search found, with ligands from within 5 Å. What stays behind was only relaxed, so a value is an upper bound, and can jump by several eV between members with the atom that was within reach and how well its hole heals. All the methods share those structures, so their agreement doesn't make such a jump a trend in etching. None has been checked against a measurement. RPBE and rev-vdW-DF2 are single points on the r²SCAN+rVV10 structures and lattice, and of those only rev-vdW-DF2 has dispersion. The cell keeps the untreated lattice, so a modified layer can be strained. Energies have no zero-point, thermal or spin–orbit terms, and none is a barrier."], "members": [{"member": "F", "note": "Bonds cut: 7 Al–Al and 3 Al–F. It had 1 of its 1 ligand, but by the net change it left 1 of those behind, and took 1 from other atoms.", "r²SCAN+rVV10": 3.06, "RPBE": 1.58, "rev-vdW-DF2": 2.28}, {"member": "Cl", "note": "Bonds cut: 3 Al–Cl. It had 1 of its 1 ligand already.", "r²SCAN+rVV10": 2.6, "RPBE": 1.87, "rev-vdW-DF2": 2.24}, {"member": "Br", "note": "Bonds cut: 3 Al–Br. It had 1 of its 1 ligand already.", "r²SCAN+rVV10": 2.5, "RPBE": 2.04, "rev-vdW-DF2": 2.02}], "agreement": {"margin": 0.03, "all methods": {"on_each_member's_sign": {"agree": 3, "disagree": 0}, "on_each_pair's_order": {"agree": 0, "disagree": 3}}, "RPBE against r²SCAN+rVV10": {"on_each_member's_sign": {"agree": 3, "disagree": 0}, "on_each_pair's_order": {"agree": 0, "disagree": 3}, "mean_difference": -0.89, "mean_absolute_difference_as_percent_of_the_mean_size": 32.7, "mean_absolute_difference_in_changes_between_members_as_percent_of_their_mean_size": 182.1}, "rev-vdW-DF2 against r²SCAN+rVV10": {"on_each_member's_sign": {"agree": 3, "disagree": 0}, "on_each_pair's_order": {"agree": 3, "disagree": 0}, "mean_difference": -0.54, "mean_absolute_difference_as_percent_of_the_mean_size": 19.9, "mean_absolute_difference_in_changes_between_members_as_percent_of_their_mean_size": 75.0}}}, {"quantity": "the energy to take off AlX₃(g), in eV", "methods_and_checks": ["r²SCAN+rVV10. Each value is one local removal from the lowest structure that a search found, with ligands from within 5 Å. What stays behind was only relaxed, so a value is an upper bound, and can jump by several eV between members with the atom that was within reach and how well its hole heals. All the methods share those structures, so their agreement doesn't make such a jump a trend in etching. None has been checked against a measurement. RPBE and rev-vdW-DF2 are single points on the r²SCAN+rVV10 structures and lattice, and of those only rev-vdW-DF2 has dispersion. The cell keeps the untreated lattice, so a modified layer can be strained. Energies have no zero-point, thermal or spin–orbit terms, and none is a barrier."], "members": [{"member": "F", "note": "Bonds cut: 1 Al–Al and 4 Al–F. It had 3 of its 3 ligands already.", "r²SCAN+rVV10": 2.73, "RPBE": 1.19, "rev-vdW-DF2": 2.23}, {"member": "Cl", "note": "Bonds cut: 3 Al–Cl. It had 3 of its 3 ligands, but by the net change it left 1 of those behind, and took 1 from other atoms.", "r²SCAN+rVV10": 0.95, "RPBE": -0.15, "rev-vdW-DF2": 0.89}, {"member": "Br", "note": "Bonds cut: 1 Al–Br. It had 3 of its 3 ligands already.", "r²SCAN+rVV10": 1.09, "RPBE": -0.2, "rev-vdW-DF2": 0.95}], "agreement": {"margin": 0.03, "all methods": {"on_each_member's_sign": {"agree": 1, "disagree": 2}, "on_each_pair's_order": {"agree": 2, "disagree": 1}}, "RPBE against r²SCAN+rVV10": {"on_each_member's_sign": {"agree": 1, "disagree": 2}, "on_each_pair's_order": {"agree": 2, "disagree": 1}, "mean_difference": -1.31, "mean_absolute_difference_as_percent_of_the_mean_size": 82.4, "mean_absolute_difference_in_changes_between_members_as_percent_of_their_mean_size": 24.7}, "rev-vdW-DF2 against r²SCAN+rVV10": {"on_each_member's_sign": {"agree": 3, "disagree": 0}, "on_each_pair's_order": {"agree": 3, "disagree": 0}, "mean_difference": -0.233, "mean_absolute_difference_as_percent_of_the_mean_size": 14.7, "mean_absolute_difference_in_changes_between_members_as_percent_of_their_mean_size": 24.7}}}]}